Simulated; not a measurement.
{"formula": "YAgAu2Zn2", "space_group": "P-3m1", "property": "optical response and colour of a metal", "method": {"name": "r²SCAN", "program": "dft", "known_error": "In our tests on 21 metals, its reflectance near 633 nm missed the measured one by 4 percentage points in the median, but by 19 to 28 in copper, TiN and AuAl₂, and in an earlier test by 38 in VN."}, "notes": ["The spectrum is that of independent particles, without local fields or spin–orbit coupling. The free electrons' damping isn't calculated, but taken as 0.1 eV. The transitions between bands are smeared by 0.1 eV, and their lifetimes, which would smooth peaks and dips, are left out.", "A reflectance is a flat surface's at normal incidence, and the colour is that of its mirror reflection in daylight. They and ε are means over polarisations. The film is free-standing and has that mean ε, and the sunlight is AM1.5G. The sphere is far smaller than the wavelength, and a value for a range is a mean over photon energy. The dip is the lowest clear local minimum from 390 to 750 nm, and its place is only rough.", "r²SCAN puts the filled d bands of Au too high, so any transitions from them begin too low, in a true metal by some tenths of an eV.", "The lowest plasmon is taken as the first energy at which ε₁ rises through zero with an ε₂ under 2, or under 5 if that zero is sharp. The strongest peak of energy loss can lie far higher. Over 8 eV ε₁ often grazes zero, so the plasmon can be many eV wide, and another zero could have counted. Its energy hasn't been tested against measurement."], "values": {"unscreened_plasma_energy_of_free_electrons_eV": 5.88, "least_unscreened_plasma_energy_over_polarisations_eV": 5.16, "polarisation_of_plasmon_and_onset": "across c", "lowest_plasmon_eV": 11.63, "interband_onset_eV": null, "reflectance_percent": {"450 nm": 53, "550 nm": 68, "633 nm": 69, "650 nm": 70}, "permittivity_at_633_nm": {"ε1": -9.4, "ε2": 18}, "dip_in_reflectance": {"wavelength_nm": 410, "reflectance_percent": 43}, "interband_ε2": {"0.5 eV": 65, "0.75 eV": 58, "1 eV": 34, "1.25 eV": 25, "1.5 eV": 19, "2 eV": 17, "3 eV": 5.7, "5 eV": 6.3}, "plasmonic_quality_−ε1/ε2_at_633_nm": 0.53, "colour_CIELAB": {"L*": 86, "a*": -4, "b*": 12, "C*": 13}, "sunlight_absorbed_by_an_opaque_piece_percent": 29, "daylight_through_a_10_nm_film_percent": 29, "width_of_hyperbolic_range_eV": 0.0, "absorption_of_a_small_sphere_in_water_um2_per_um3": {"400 to 700 nm": 26, "700 to 1350 nm": 3.7}, "mean_interband_ε2_from_800_to_2500_nm": 39}, "structure": {"cell": {"a": 4.468, "c": 6.442}, "sites": [["Y", "1a", 0, 0, 0], ["Ag", "1b", 0, 0, 0.5], ["Au", "2d", "1/3", "2/3", 0.2611], ["Zn", "2d", "1/3", "2/3", 0.6895]], "relaxed_in": "r²SCAN", "starting_structure": "a calculated one from the Alexandria database"}, "ground_state": {"method": "r²SCAN", "program": "dft", "energy_above_hull_meV_per_atom": 1, "magnetic_order": "none"}, "notes_on_the_results": {"notes": ["The free electrons' plasma energy is 5.88 eV (6.2 across c and 5.2 along c). The plasmon is given for light polarised across c, where the crystal conducts best. That polarisation's ε₁ first rises through zero at 2.93 eV, but with an ε₂ of 5.3 that is too damped to count as a plasmon. The lowest zero that is sharp, or has little loss, is the plasmon at 11.63 eV.", "Up to 8 eV, the mean ε₂ of the transitions between bands has a local peak of 8.2 at 4.1 eV. For light polarised across c, the ε₂ of the transitions between bands is already over 1 at 0.3 eV, the lowest energy that is looked at, so no onset is given. A clear window, in which it stays under 1 just above the plasmon, is looked for only where the plasmon lies under 5 eV.", "At 633 nm, depending on the polarisation, it reflects 71% across c and 65% along c, a contrast of 7 points by the unrounded values.", "Between 0.5 and 5 eV, a small sphere of it in water absorbs with its most prominent peak at 3.80 eV, where its cross-section for each volume is 68 μm² per μm³ and ε is −2.8 + 2.9i for the polarisation that absorbs most. The sphere's plasmon needs ε₁ near −3.5 and a small ε₂.", "From 2.93 eV to 4.07 eV, ε₁ is negative for one polarisation and positive for another, and that is the widest of several such stretches. But to count as hyperbolic it has to be larger in size than ε₂ in both, and no such range is 0.05 eV wide. Within that stretch it comes nearest at 3.12 eV, where ε is 2.0 + 7.1i across c and −7.1 + 5.7i along c."]}, "run_times": {"this_property": ["r²SCAN single point with independent-particle optics (6 atoms, 700 k-points, 85 bands, k·p interpolation between the k-points): 60 s on 4 vCPUs (AMD EPYC)."]}}